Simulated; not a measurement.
{"formula": "MoSi2", "space_group": "I4/mmm", "property": "the elastic constants, and the bulk, shear and Young's moduli", "method": {"name": "small strains, starting from the crystal as relaxed in r²SCAN", "program": "our DFT code", "run_in": "r²SCAN", "as_run": ["Our DFT code strained the relaxed crystal, in r²SCAN."], "in_general": "The cell is strained slightly along each independent direction, its atoms are relaxed, and the elastic constants are read from the stresses, in the ground state's own method and magnetic order. The moduli are Hill's means for a dense polycrystal at 0 K. They say how a perfect crystal gives at first, and nothing of when it yields or breaks. Our DFT code, VASP or ABINIT gives the forces and stresses, and our own scripts fit the constants to them. Outside our DFT code they also relax the atoms, and they correct VASP's stress for its cutoff."}, "notes": ["Our DFT code strained the relaxed crystal, in r²SCAN."], "values": {"bulk_modulus_in_GPa": 220, "shear_modulus_in_GPa": 196, "Young's_modulus_in_GPa": 454}, "structure": {"cell": {"a": 3.202, "c": 7.819}, "sites": [["Mo", "2a", 0, 0, 0], ["Si", "4e", 0, 0, 0.3353]], "relaxed_in": "r²SCAN", "starting_structure": "a measured one from the Crystallography Open Database"}, "notes_on_the_results": {"notes": ["Elastic constants in GPa (atoms relaxed under strains of about 2%, x along a and y in the plane of a and b): C₁₁ = 420, C₁₂ = 115, C₁₃ = 93.6, C₃₃ = 541, C₄₄ = 213, C₆₆ = 204.", "A polycrystal, by Hill's mean: bulk modulus 220 GPa, shear modulus 196 GPa, Young's modulus 454 GPa, Poisson's ratio 0.16."]}, "run_times": {"this_calculation": ["Our DFT code, r²SCAN relaxation in a fixed cell for the elastic constants, 4 runs (3 atoms, 23×23×23 k-mesh, 3 steps): 11 to 26 s each on 16 vCPUs (AMD EPYC), summing to 79 s."]}}